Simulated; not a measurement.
{"formula": "CsGaHP3O10", "space_group": "C2", "property": "piezoelectric response", "method": {"name": "r²SCAN, from the Berry phases and stresses of strained cells, the Born charges and the vibrations at Γ, at 0 K", "program": "dft", "known_error": "In our tests of r²SCAN on three crystals like wurtzite, d₃₃ was 2 to 20% from the measured one, and a soft crystal's coefficients, or those whose electrons' and atoms' parts largely cancel, can be much further off."}, "notes": ["The remaining notes are on the crystal's structure and ground state.", "The gap in r²SCAN is typically 20 to 30% too narrow, by our tests."], "structure": {"cell": {"a": 9.066, "b": 8.756, "c": 6.23, "beta": 111.88}, "sites": [["Cs", "2a", 0, 0, 0], ["Ga", "2b", 0, 0.6645, 0.5], ["H", "2b", 0, 0.2541, 0.5], ["P", "2a", 0, 0.5678, 0], ["P", "4c", 0.1819, 0.3831, 0.3946], ["O", "4c", 0.0517, 0.6603, 0.8383], ["O", "4c", 0.0596, 0.2568, 0.3579], ["O", "4c", 0.1431, 0.4581, 0.1384], ["O", "4c", 0.1494, 0.8297, 0.534], ["O", "4c", 0.1658, 0.5103, 0.5495]], "relaxed_in": "r²SCAN", "starting_structure": "a measured one from the Crystallography Open Database"}, "values": {"largest_longitudinal_e_C_per_m2": null, "largest_longitudinal_d_pC_per_N": null, "largest_shear_d_pC_per_N": null, "size_of_hydrostatic_d_pC_per_N": null, "largest_longitudinal_g_mV_m_per_N": null, "largest_thickness_coupling_k2_percent": null, "largest_shear_thickness_coupling_k2_percent": null, "largest_clamped_film_e31f_C_per_m2": null, "largest_harvesting_figure_GPa": null, "e_C_per_m2": null, "d_pC_per_N": null}, "ground_state": {"method": "r²SCAN", "program": "dft", "energy_above_hull_meV_per_atom": 0, "magnetic_order": "none"}, "notes_on_the_results": {"notes": ["No reliable coefficients were found. A vibration at Γ is imaginary, at 387i cm⁻¹, so in r²SCAN the crystal would distort, unless zero-point motion or heat holds it. The response to a strain is given only at a minimum. That vibration's kinetic energy is 56% H, 29% P and 14% O. Moving the atoms along the vibration at 387i cm⁻¹ would lower the space group to P1."]}, "run_times": {"this_property": ["r²SCAN DFPT Γ-point phonons, permittivity and Born charges with their ground state (16 atoms, 45 k-points, further k-points of its own for the field's response): 38 s on 16 vCPUs (AMD EPYC)."]}}